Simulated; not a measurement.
{"formula": "CuPd2S4", "space_group": "Cmmm", "property": "optical response and colour of a metal", "method": {"name": "r²SCAN", "program": "dft", "known_error": "In our tests on 21 metals, its reflectance near 633 nm missed the measured one by 4 percentage points in the median, but by 19 to 28 in copper, TiN and AuAl₂, and in an earlier test by 38 in VN."}, "notes": ["The spectrum is that of independent particles, without local fields or spin–orbit coupling. The free electrons' damping isn't calculated, but taken as 0.1 eV. The transitions between bands are smeared by 0.1 eV, and their lifetimes, which would smooth peaks and dips, are left out.", "A reflectance is a flat surface's at normal incidence, and the colour is that of its mirror reflection in daylight. They and ε are means over polarisations. The film is free-standing and has that mean ε, and the sunlight is AM1.5G. The sphere is far smaller than the wavelength, and a value for a range is a mean over photon energy.", "The lowest plasmon is taken as the first energy at which ε₁ rises through zero with an ε₂ under 2, or under 5 if that zero is sharp. The strongest peak of energy loss can lie far higher. Over 8 eV ε₁ often grazes zero, so the plasmon can be many eV wide, and another zero could have counted. Its energy hasn't been tested against measurement.", "The remaining notes are on the crystal's structure and ground state.", "r²SCAN puts Cu's and Ag's filled d levels too high, so such a compound's gap is typically 0.6 to 1.1 eV too narrow, and can close."], "caution": "Some of these results are doubtful; see the notes after them.", "values": {"unscreened_plasma_energy_of_free_electrons_eV": 2.42, "least_unscreened_plasma_energy_over_polarisations_eV": 0.77, "polarisation_of_plasmon_and_onset": "along b", "lowest_plasmon_eV": 20.49, "interband_onset_eV": null, "reflectance_percent": {"450 nm": 52, "550 nm": 59, "633 nm": 60, "650 nm": 59}, "permittivity_at_633_nm": {"ε1": 1.9, "ε2": 23}, "interband_ε2": {"0.5 eV": 8.2, "0.75 eV": 12, "1 eV": 19, "1.25 eV": 22, "1.5 eV": 23, "2 eV": 23, "3 eV": 8.3, "5 eV": 3.5}, "colour_CIELAB": {"L*": 81, "a*": 0, "b*": 6, "C*": 6}, "sunlight_absorbed_by_an_opaque_piece_percent": 45, "daylight_through_a_10_nm_film_percent": 23, "width_of_hyperbolic_range_eV": 0.41, "absorption_of_a_small_sphere_in_water_um2_per_um3": {"400 to 700 nm": 21, "700 to 1350 nm": 3.7}, "mean_interband_ε2_from_800_to_2500_nm": 17}, "structure": {"cell": {"a": 6.818, "b": 10.387, "c": 6.971}, "sites": [["Cu", "4i", 0, 0.3518, 0], ["Pd", "4f", 0.25, 0.25, 0.5], ["Pd", "4k", 0, 0, 0.2474], ["S", "4g", 0.2477, 0, 0], ["S", "4h", 0.24, 0, 0.5], ["S", "8n", 0, 0.2298, 0.2664]], "relaxed_in": "r²SCAN", "starting_structure": "a guess, made by putting other elements into another crystal's structure, and relaxing or resizing it with learned potentials"}, "ground_state": {"method": "r²SCAN", "program": "dft", "energy_above_hull_meV_per_atom": 34, "magnetic_order": "none"}, "notes_on_the_results": {"notes": ["The free electrons' plasma energy is 2.42 eV (1.1 along a, 4.0 along b and 0.8 along c). The plasmon is given for light polarised along b, where the crystal conducts best. That polarisation's ε₁ first rises through zero at 4.32 eV, but with an ε₂ of 2.9 that is too damped to count as a plasmon. With such a loss a zero counts only if its width is under a fifth of its energy, and this one's width is 1.62 eV. The lowest zero that is sharp, or has little loss, is the plasmon at 20.49 eV. By axis, the lowest plasmons are: none under 8 eV (a zero at 0.18 eV is too damped) along a, none under 8 eV (a zero at 4.32 eV is too damped) along b and 4.54 eV along c.", "Up to 8 eV, the mean ε₂ of the transitions between bands has local peaks of 25 at 1.7 eV and 4.8 at 7.2 eV. For light polarised along b, the ε₂ of the transitions between bands is already over 1 at 0.3 eV, the lowest energy that is looked at, so no onset is given. A clear window, in which it stays under 1 just above the plasmon, is looked for only where the plasmon lies under 5 eV.", "At 633 nm, by axis, ε is 10 + 25i along a, −12 + 14i along b and 7.9 + 30i along c. Depending on the polarisation, it reflects 53% along a, 69% along b and 57% along c, a contrast of 16 points.", "Between 0.5 and 5 eV, a small sphere of it in water absorbs with its most prominent peak at 4.20 eV, where its cross-section for each volume is 71 μm² per μm³ and ε is −1.2 + 4.2i for the polarisation that absorbs most. The sphere's plasmon needs ε₁ near −3.5 and a small ε₂.", "From 0.3 eV, the lowest energy that is looked at, to 0.71 eV the crystal is hyperbolic: ε₁ is negative for one polarisation and positive for another, and in both larger in size than ε₂. The loss matters least at 0.44 eV, where ε is 22 + 5.7i along a, −113 + 38i along b and 19 + 3.0i along c. Its upper end is set by the negative ε₁, and just beyond it ε is −21 + 22i along b.", "Its free electrons move almost only along one direction. Such a metal often opens a gap by a Peierls distortion, which needs a larger cell or less symmetry than the relaxation allows."]}, "run_times": {"this_property": ["r²SCAN single point with independent-particle optics (14 atoms, 300 k-points, 150-point k-mesh for the optics, 173 bands, k·p interpolation between the k-points): 6.5 min on 4 vCPUs (Intel Xeon)."]}}